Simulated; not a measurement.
{"formula": "Cu2ZnGeS4", "space_group": "Pmn2_1", "property": "orbital make-up of the electronic states", "method": {"name": "r²SCAN, with Löwdin's projections of the states", "program": "our DFT code", "known_error": "In our tests on 61 crystals, our DFT code and VASP agreed within 0.05 eV on a centre and 1 point on a share nine times in ten, but another choice of orbitals often changes a share by 10 to 60% of itself, and typically moves a centre by 0.1 eV, or by 0.3 for an early metal's d and 0.7 for a metal's p."}, "notes": ["Our DFT code projects the states on free atoms' orbitals, made orthogonal by Löwdin's method, and our own script averages over energy, so counts and shares are approximate.", "A shell's centre is the mean energy of the middle 80% of its filled states, over all its element's atoms, and its marks are the means around their 10% and 90% points. Its count includes its share of the bonds, so a formally empty shell has one too.", "In our tests against measurement (in arXiv:1505.05245 and arXiv:2007.11150), r²SCAN put the d states of Zn and Cd 1.6 to 3.2 eV too high.", "Energies are from the valence-band top, and states are counted down to −12 eV, or −17 for Zn 3d, Ge 4s, Ge 4p and S 3p. A shell may have gaps between its marks, so its centre is a mean and needn't be a level. Weight in a distant band can pull a mark far out, and the centre too.", "The shares of the highest filled and the lowest empty state are means over any states that are degenerate with them. Those within 0.3 eV can differ, since a flatter band nearby can outweigh that state.", "The rest of the states lies in shells that aren't named, such as most elements' outer s, or in no orbital, as between the atoms. At the lowest empty state it is so large that the named shells are a poor description. Most metals' empty p shells aren't projected on, so their neighbours' counts and shares take in part of that weight.", "The remaining notes are on the crystal's structure and ground state.", "A real form can lie above another if it is made at high pressure or temperature. DFT can also misrank two forms, as r²SCAN puts rutile above anatase, and hcp Co above bcc.", "r²SCAN puts Cu's and Ag's filled d levels too high, so such a compound's gap is typically 0.6 to 1.1 eV too narrow, and can close."], "caution": "The crystal's structure or ground state is in some doubt; see the notes after the results.", "structure": {"cell": {"a": 7.414, "b": 6.48, "c": 6.171}, "sites": [["Cu", "4b", 0.2493, 0.1699, 0], ["Zn", "2a", 0, 0.3437, 0.4921], ["Ge", "2a", 0, 0.6671, 0.9923], ["S", "2a", 0, 0.3409, 0.872], ["S", "2a", 0, 0.6781, 0.3569], ["S", "4b", 0.244, 0.8378, 0.8684]], "relaxed_in": "r²SCAN", "starting_structure": "a calculated one from the Materials Project"}, "values": {"filled_shells": {"Cu 3d": {"electrons_per_atom": 9.8, "centre_eV": -1.96, "lower_mark_eV": -4.0, "upper_mark_eV": -0.8}, "Zn 3d": {"electrons_per_atom": 10.0, "centre_eV": -7.51, "lower_mark_eV": -7.7, "upper_mark_eV": -6.6}, "Ge 4s": {"electrons_per_atom": 1.2, "centre_eV": -11.08, "lower_mark_eV": -15.5, "upper_mark_eV": -6.0}, "Ge 4p": {"electrons_per_atom": 2.2, "centre_eV": null, "lower_mark_eV": null, "upper_mark_eV": -2.7}, "S 3p": {"electrons_per_atom": 4.8, "centre_eV": -4.33, "lower_mark_eV": -7.0, "upper_mark_eV": -1.2}}, "shares_within_0.3_eV_of_the_valence_band_top_percent": {"Cu 3d": 49, "S 3p": 47, "Ge 4p": 1, "Zn 3d": 1, "the rest": 3}, "shares_within_0.3_eV_of_the_conduction_band_bottom_percent": {"S 3p": 32, "Ge 4s": 22, "Cu 3d": 5, "Ge 4p": 1, "the rest": 39}, "shares_of_the_highest_filled_state_percent": {"S 3p": 51, "Cu 3d": 47, "Zn 3d": 1, "the rest": 1}, "shares_of_the_lowest_empty_state_percent": {"S 3p": 23, "Ge 4s": 22, "Cu 3d": 3, "Ge 4p": 1, "the rest": 50}}, "ground_state": {"method": "r²SCAN", "program": "our DFT code", "energy_above_hull_meV_per_atom": 6, "magnetic_order": "none"}, "notes_on_the_results": {"notes": ["Part of Ge 4p lies far down, among the s bands, which pull its lower mark down to −14.3 eV, and can pull its centre too, which comes out at −7.52 eV, so neither is given as a value.", "The remaining notes are on the crystal's structure and ground state.", "The crystal lies 6 meV per atom above another structure of this formula, one from our own calculations in space group I-4."]}, "run_times": {"this_property": ["Our DFT code, r²SCAN single point with density of states (16 atoms, 100 k-points, 648-point k-mesh for the density of states): 47 s on 16 vCPUs (AMD EPYC)."]}}